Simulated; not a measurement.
{"formula": "FrAmCl3", "space_group": "I4/mcm", "property": "Bader charges", "method": {"name": "r²SCAN+rVV10, with Bader's analysis of the density", "program": "our DFT code", "known_error": "In our tests on over 100 crystals, our DFT code's and VASP's mean charges of an element differed by 0.01 e in the median, and by about 0.3 e at most, in perchlorates, where our DFT code's match a calculation with all the electrons."}, "notes": ["A Bader charge is not an oxidation state: in a salt it's usually smaller, and in an alloy it also counts how the atoms share the space.", "Our own script averages the atoms' charges, and gives any maximum of the density on a bond between two like atoms of a non-metal or metalloid to those atoms.", "The values leave out spin–orbit coupling.", "The remaining notes are on the crystal's structure and ground state.", "Nearly all the compounds of Am and Fr from which the hull is built are copies of like elements' compounds, so a missing competing phase is likelier than usual.", "A partly filled 5f shell has several states in r²SCAN, and a calculation can end in one that is up to 0.1 eV per atom above the lowest, with another gap and another ranking of the magnetic orders. In our tests against measurement, r²SCAN bound trivalent americium too weakly, by about 0.8 eV for each Am atom, and tetravalent by 0.4. So it can make americium divalent where it really isn't.", "The ground state's moments on americium are the spins alone, without the orbital moments that spin–orbit coupling brings. In trivalent americium, the usual kind, the orbital moment cancels the spin, so americium may really have no moment.", "r²SCAN puts the filled 5f levels of americium too high and the empty ones too low, so the real gap may be much wider than r²SCAN's, as it was by 1.5 to 2 eV in our tests of three dioxides.", "The ground state's two gaps alone don't show whether spin–orbit coupling has inverted the bands.", "With spin–orbit coupling a gap in r²SCAN+rVV10 is usually too narrow, unless the bands are inverted, so it needn't be nearer the real one than the gap without.", "r²SCAN+rVV10 can choose the wrong magnetic order, or give one to a crystal that really has none."], "values": {"mean_charges_e": {"Fr": 0.88, "Am": 1.55, "Cl": -0.81}, "mean_basin_volumes_Å3": {"Fr": 45.0, "Am": 22.8, "Cl": 35.1}}, "structure": {"cell": {"a": 7.824, "c": 11.344}, "sites": [["Fr", "4b", 0, 0.5, 0.25], ["Am", "4c", 0, 0, 0], ["Cl", "4a", 0, 0, 0.25], ["Cl", "8h", 0.2017, 0.7017, 0]], "relaxed_in": "r²SCAN+rVV10", "starting_structure": "a guess, made by putting other elements into another crystal's structure, with its cell estimated from like compounds, by learned potentials and a fit to DFT's volumes"}, "ground_state": {"method": "r²SCAN+rVV10", "program": "our DFT code", "energy_above_hull_meV_per_atom": 13, "magnetic_order": "ferromagnetic"}, "run_times": {"this_property": ["Our DFT code, r²SCAN+rVV10 single point with Bader charges (10 atoms, 128 k-points, spin-polarised): 82 s on 4 vCPUs (Intel Xeon)."]}}